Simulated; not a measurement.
{"formula": "Y3CoAg", "space_group": "P-1", "property": "plasma frequency and Fermi velocity", "method": {"name": "r²SCAN", "program": "The DFT code and BoltzTraP2 26.3.1", "known_error": "In our tests on 28 metals, its plasma frequencies missed the measured ones by 13% in the median and were mostly too high, most of all in the magnets Fe and FeSn, at 1.7 and 2.6 times the measured."}, "notes": ["BoltzTraP2 interpolated the bands from 5102 irreducible k-points. The sums over the Fermi surface are at 300 K, without spin–orbit coupling. The plasma frequency is Drude's, unscreened. All electrons are taken to have one mean free path λ, which isn't calculated. Correlations that make electrons heavier are left out.", "These are the figures of the magnetic order that is given, and can change much with that order.", "The remaining notes are on the crystal's structure and ground state.", "r²SCAN puts the magnetic metals Cr, Fe and Co too low in energy beside many of their compounds, so one that has been made can seem unstable, most of all where that element is among its competing phases.", "r²SCAN can give a metal moments that are too large, or that the real one lacks, and can choose the wrong order."], "caution": "The crystal's structure or ground state is in some doubt; see the notes after the results.", "structure": {"cell": {"a": 5.649, "b": 6.306, "c": 8, "alpha": 73.28, "beta": 82.89, "gamma": 65.66}, "sites": [["Y", "2i", 0.0316, 0.1671, 0.1334], ["Y", "2i", 0.3761, 0.4698, 0.2237], ["Y", "2i", 0.3162, 0.1993, 0.6737], ["Co", "2i", 0.459, 0.8474, 0.9856], ["Ag", "2i", 0.1754, 0.7648, 0.5029]], "relaxed_in": "r²SCAN", "starting_structure": "a calculated one from the Alexandria database"}, "values": {"plasma_frequency_eV": 1.94, "rms_fermi_velocity_1e5_m_per_s": 2.1, "resistivity_times_mean_free_path_1e-16_ohm_m2": 29.4, "lowest_plasma_frequency_eV": 1.58, "highest_plasma_frequency_eV": 2.36, "resistivity_times_mean_free_path_along_best_axis_1e-16_ohm_m2": 20.1, "resistivity_times_mean_free_path_along_worst_axis_1e-16_ohm_m2": 42.0}, "ground_state": {"method": "r²SCAN", "program": "dft", "energy_above_hull_meV_per_atom": 64, "magnetic_order": "antiferromagnetic"}, "notes_on_the_results": {"notes": ["The plasma frequency is 2.36 eV at 5° from b, 1.78 at 8° from the normal to the bc plane and 1.58 at 7° from the normal to the ab plane, with a root mean square of 1.94. On their own k-mesh, these sums have 0.81 states per eV and atom at the Fermi level.", "The resistivity times λ is 20.1 × 10⁻¹⁶ Ω m² at 2° from b, 35.2 at 5° from the normal to the bc plane and 42.0 at 5° from the normal to the ab plane, with a harmonic mean of 29.4.", "The remaining notes are on the crystal's structure and ground state.", "The crystal's relaxation moved far from the starting structure."]}, "run_times": {"this_property": ["r²SCAN single point with band energies, 24 runs (20 atoms, 216 k-points, spin-polarised): from 2.4 min (bands at 82 k-points) to 6.6 min (bands at 425 k-points) on 16 vCPUs (AMD EPYC), summing to 1.9 h.", "BoltzTraP2, band interpolation and Boltzmann transport, 4 runs (20 atoms, 24 bands): from 8 s (82 irreducible k-points) to 30 s (1,717 irreducible k-points) on 4 vCPUs (AMD EPYC), summing to 58 s.", "BoltzTraP2, band interpolation and Boltzmann transport (20 atoms, 24 bands, 5,102 irreducible k-points): 86 s on 32 vCPUs (AMD EPYC).", "Together these used 32 vCPU-hours."]}}